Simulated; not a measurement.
{"formula": "C6H15N3O7", "space_group": "P2_1", "property": "Bader charges", "method": {"name": "r²SCAN+rVV10, with Bader's analysis of the density", "program": "our DFT code", "known_error": "In our tests on over 100 crystals, our DFT code's and VASP's mean charges of an element differed by 0.01 e in the median, and by about 0.3 e at most, in perchlorates, where our DFT code's match a calculation with all the electrons."}, "notes": ["Sites are numbered by element in the order of the structure's list, and are given only where an element's atoms differ by 0.05 e or more.", "A Bader charge is not an oxidation state: in a salt it's usually smaller, and in an alloy it also counts how the atoms share the space.", "Our own script averages the atoms' charges, and gives any maximum of the density on a bond between two like atoms of a non-metal or metalloid to those atoms.", "The remaining notes are on the crystal's structure and ground state.", "In a crystal of molecules, the gap in r²SCAN+rVV10 was typically 35 to 45% narrower than by G₀W₀ in our tests."], "values": {"mean_charges_e": {"C": 0.68, "H": 0.28, "O": -0.97, "N": -0.48}, "charges_of_unlike_sites_e": {"C1": -0.03, "C2": 1.75, "C3": 0.32, "C4": 0.32, "C5": 1.73, "C6": -0.03, "H1": 0.05, "H2": 0.5, "H3": 0.05, "H4": 0.04, "H5": 0.53, "H6": 0.5, "H7": 0.08, "H8": 0.66, "H9": 0.11, "H10": 0.5, "H11": 0.52, "H12": 0.06, "H13": 0.03, "H14": 0.51, "H15": 0.04, "O1": -0.56, "O2": -1.27, "O3": -0.59, "O4": -1.27, "O5": -1.26, "O6": -0.59, "O7": -1.26, "N1": -1.16, "N2": 0.88, "N3": -1.16}, "mean_basin_volumes_Å3": {"C": 7.1, "H": 4.4, "O": 16.4, "N": 10.2}}, "structure": {"cell": {"a": 7.532, "b": 5.407, "c": 12.635, "beta": 94.31}, "sites": [["C", "2a", 0.054, 0, 0.3978], ["C", "2a", 0.2188, 0.9578, 0.8702], ["C", "2a", 0.2388, 0.2386, 0.8625], ["C", "2a", 0.2478, 0.0515, 0.4342], ["C", "2a", 0.297, 0.9163, 0.5374], ["C", "2a", 0.4347, 0.307, 0.8792], ["H", "2a", 0.0324, 0.5465, 0.5397], ["H", "2a", 0.0048, 0.3333, 0.932], ["H", "2a", 0.0126, 0.1094, 0.3276], ["H", "2a", 0.0348, 0.8046, 0.3783], ["H", "2a", 0.1623, 0.5533, 0.9463], ["H", "2a", 0.1747, 0.2914, 0.0195], ["H", "2a", 0.1831, 0.3041, 0.7855], ["H", "2a", 0.263, 0.9419, 0.6944], ["H", "2a", 0.2712, 0.2485, 0.4462], ["H", "2a", 0.3224, 0.0438, 0.2797], ["H", "2a", 0.3595, 0.7752, 0.3439], ["H", "2a", 0.4521, 0.5063, 0.8716], ["H", "2a", 0.4912, 0.2478, 0.9573], ["H", "2a", 0.4925, 0.0267, 0.3726], ["H", "2a", 0.5075, 0.2153, 0.8193], ["O", "2a", 0.1514, 0.6296, 0.1761], ["O", "2a", 0.188, 0.868, 0.9579], ["O", "2a", 0.2227, 0.24, 0.1668], ["O", "2a", 0.2454, 0.8296, 0.7888], ["O", "2a", 0.2582, 0.0431, 0.6195], ["O", "2a", 0.3359, 0.4667, 0.2963], ["O", "2a", 0.3577, 0.7054, 0.5374], ["N", "2a", 0.1391, 0.3614, 0.9447], ["N", "2a", 0.2351, 0.4478, 0.2127], ["N", "2a", 0.3646, 0.9661, 0.352]], "relaxed_in": "r²SCAN+rVV10", "starting_structure": "a measured one from the Crystallography Open Database"}, "ground_state": {"method": "r²SCAN+rVV10", "program": "our DFT code", "energy_above_hull_meV_per_atom": 240, "magnetic_order": "none"}, "notes_on_the_results": {"notes": ["The remaining notes are on the crystal's structure and ground state.", "Its volume ends 6% smaller than in the measured structure from which it began. The calculation leaves out thermal and zero-point expansion."]}, "run_times": {"this_property": ["Our DFT code, r²SCAN+rVV10 single point with Bader charges (62 atoms, 80 k-points): 33 s on 16 vCPUs (AMD EPYC)."]}}